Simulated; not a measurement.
{"formula": "SrCoAs2", "space_group": "P4/nmm", "property": "altermagnetism and spin splitting", "method": {"name": "r²SCAN", "program": "dft", "known_error": "Its classing of a given order agreed with a second analysis for all 137 antiferromagnets in our tests, so it is as sure as the calculated order and structure."}, "notes": ["In the calculated order, spins are opposed in half of the Co–Co pairs at 2.80 Å and in all at 3.97 Å. The real crystal's pattern can be another.", "The remaining notes are on the crystal's structure and ground state.", "r²SCAN puts the magnetic metals Cr, Fe and Co too low in energy beside many of their compounds, so one that has been made can seem unstable, most of all where that element is among its competing phases.", "r²SCAN can give a metal moments that are too large, or that the real one lacks, and can choose the wrong order."], "caution": "The crystal's structure or ground state is in some doubt; see the notes after the results.", "structure": {"origin_choice": 2, "cell": {"a": 3.965, "c": 10.682}, "sites": [["Sr", "2c", 0.25, 0.25, 0.2659], ["Co", "2a", 0.75, 0.25, 0], ["As", "2b", 0.75, 0.25, 0.5], ["As", "2c", 0.25, 0.25, 0.8848]], "relaxed_in": "r²SCAN", "starting_structure": "a calculated one from the Alexandria database"}, "values": {"is_altermagnet": false, "largest_spin_moment_within_a_sphere_μB": 1.13}, "ground_state": {"method": "r²SCAN", "program": "dft", "energy_above_hull_meV_per_atom": 71, "magnetic_order": "antiferromagnetic", "kind_of_order_is_decided_in_this_method": false}, "notes_on_the_results": {"notes": ["It isn't an altermagnet, since a translation takes one spin's atoms to the other's, which makes the two spins' bands the same at every k-point. None of the orders that were searched is one.", "The remaining notes are on the crystal's structure and ground state.", "The magnetic order is undecided, since the lowest states are too close to rank with confidence.", "In its magnetic order, a distortion strains the crystal by up to 1.0%, which is averaged out in the structure that is given."]}}